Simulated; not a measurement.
{"formula": "Sr2CaUO6", "space_group": "P2_1/c", "property": "dielectric response", "method": {"name": "r²SCAN perturbation theory, at 0 K", "program": "dft", "known_error": "In our tests against measurements, in r²SCAN, electronic permittivities under 5, in transition metals' compounds, were typically 10% off (4 crystals), and static ones under 20 were 4% off (85, mostly measured at room temperature), but no tested crystal had Pa or a heavier actinide."}, "notes": ["The indices and the reflectance, at normal incidence, hold well below the gap and above the vibrations, and the polarisability is by Clausius and Mossotti's relation. A single permittivity is a mean over directions, and the single index and the reflectance follow from the mean electronic permittivity. The principal indices are listed lowest first, and the birefringence is their spread.", "Tensors have x along a and y in the plane of a and b, and a Born tensor is that of the atom at its site's listed position, with a row for each direction of the field. An element's sites are numbered in the structure's order.", "The listed frequencies are harmonic, at Γ and transverse, with each degenerate set given once. Stability away from Γ wasn't calculated.", "The values leave out spin–orbit coupling.", "The remaining notes are on the crystal's structure and ground state.", "Where empty 5f levels set the gap, that in r²SCAN can be far narrower than a hybrid functional's, and we haven't tested it against measurement.", "With spin–orbit coupling a gap in r²SCAN is usually too narrow, so it needn't be nearer the real one than the gap without."], "values": {"static_permittivity": 13.9, "electronic_permittivity": 3.79, "ionic_permittivity": 10.1, "refractive_index": 1.95, "principal_refractive_indices": [1.935, 1.946, 1.96], "birefringence": 0.025, "reflectance_below_the_gap": 0.103, "electronic_polarisability_Å3_per_formula_unit": 17.5, "static_permittivity_tensor": [[13.0, 0, -0.3], [0, 12.5, 0], [-0.3, 0, 16.1]], "electronic_permittivity_tensor": [[3.83, 0, 0.03], [0, 3.79, 0], [0.03, 0, 3.76]], "born_charges_e": [{"site": "Sr", "mean": 2.47, "tensor": [[2.55, 0.11, 0.15], [0.2, 2.48, 0.05], [-0.08, 0.2, 2.38]]}, {"site": "Ca", "mean": 2.87, "tensor": [[2.82, 0.23, -0.36], [-0.2, 2.94, 0.08], [0.31, 0.18, 2.84]]}, {"site": "U", "mean": 5.2, "tensor": [[5.3, 0.13, 0.2], [0.06, 5.1, -0.18], [-0.01, -0.09, 5.22]]}, {"site": "O1", "mean": -2.16, "tensor": [[-2.81, 0.94, -0.3], [0.95, -2.15, 0.19], [-0.33, 0.15, -1.51]]}, {"site": "O2", "mean": -2.18, "tensor": [[-2.08, -0.93, -0.32], [-0.93, -2.92, -0.52], [-0.31, -0.48, -1.53]]}, {"site": "O3", "mean": -2.17, "tensor": [[-1.71, 0.05, 0.55], [0.09, -1.43, 0.32], [0.57, 0.27, -3.37]]}], "infrared_active_frequencies_cm-1": [70, 81, 106, 118, 118, 128, 133, 145, 153, 202, 210, 228, 232, 237, 241, 244, 249, 253, 256, 289, 307, 311, 328, 338, 349, 354, 370, 503, 505, 512, 533, 535, 562], "permittivity_that_each_adds": [0.14, 0.97, 0.03, 0.88, 0.01, 0.81, 0.28, 1.12, 0.66, 0.13, 0.03, 0.24, 0.04, 0.22, 0.53, 0.06, 0.02, 0.12, 0.11, 0.53, 0.2, 0.04, 0.4, 0.52, 0.01, 0.05, 0.03, 0.34, 0.62, 0.56, 0.06, 0.33, 0.0], "other_optical_frequencies_cm-1": [98, 106, 108, 116, 123, 145, 156, 183, 192, 209, 251, 259, 304, 319, 361, 363, 364, 396, 422, 431, 447, 579, 718, 722], "highest_polar_longitudinal_frequency_cm-1": 668}, "structure": {"cell": {"a": 5.929, "b": 6.087, "c": 10.301, "beta": 124.89}, "sites": [["Sr", "4e", 0.2343, 0.0482, 0.7475], ["Ca", "2a", 0, 0, 0], ["U", "2d", 0.5, 0, 0.5], ["O", "4e", 0.1678, 0.1888, 0.4509], ["O", "4e", 0.2523, 0.72, 0.4393], ["O", "4e", 0.3688, 0.0425, 0.2655]], "relaxed_in": "r²SCAN", "starting_structure": "a calculated one from the Materials Project"}, "ground_state": {"method": "r²SCAN", "program": "dft", "energy_above_hull_meV_per_atom": 0, "magnetic_order": "none"}, "notes_on_the_results": {"notes": ["Of the 10.1 that the ions add to the mean permittivity, 1.12 comes from the vibration at 145 cm⁻¹ (kinetic energy 56% Sr, 21% O and 18% U), 0.97 from that at 81 cm⁻¹ (55% U, 22% Sr and 22% O) and 0.88 from that at 118 cm⁻¹ (74% Sr and 15% O). The lowest vibration that adds 0.1 or more is at 70 cm⁻¹ (50% U, 32% Sr and 18% O), and adds 0.14. The polar vibrations' mean frequency, weighted by what each adds and taken over inverse squares, is 151 cm⁻¹.", "The lowest optical vibration's kinetic energy is 50% U, 32% Sr and 18% O, and the highest one's 100% O.", "The structure's symmetry forbids piezoelectricity."]}, "run_times": {"this_property": ["r²SCAN DFPT Γ-point phonons, permittivity and Born charges with their ground state (20 atoms, 60 k-points, 96-point k-mesh for the field's response in a reduced basis): 15 min on 16 vCPUs (AMD EPYC)."]}}